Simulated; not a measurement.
{"formula": "ZnAl2Se4", "space_group": "I-4", "property": "point defect", "of": {"defect": "Mg on Al's site", "site": ["Al", "2b", 0, 0, 0.5]}, "method": {"name": "r²SCAN supercell at one k-point, searched from several starting structures in PBEsol, corrected for its size, and set against HSE06's band edges", "program": "VASP 6.6.1, with our DFT code for the band edges and the permittivity, and pydefect 0.10.1 for the correction", "known_error": "Twenty-four acceptors' levels were 0.26 eV from measured ones on average, and mostly too deep, and localised holes were up to 0.8 eV too deep; formation energies were 0.5 eV off for Schottky and Frenkel pairs, nearly all in halides, and a like calculation of neutral oxygen vacancies was 0.8 eV off."}, "notes": ["Charges from +1 to −1 were calculated, in a supercell of 56 atoms whose images lie 11.1 Å apart. There, at one mean-value k-point, away from Γ, VASP relaxed nine defect structures with PBEsol, and then, with r²SCAN, the best at each charge that the defect held. A relaxation stops, often at its first step in the second functional, once it is predicted to gain under 4 meV more in the first or 8 meV in the second, and that gain is counted. One that runs out of steps may have up to 50 meV left. The size correction (after Kumagai and Oba) uses a static permittivity of 8.3 to 8.4 by axis. Of two sites it is on the one that is lowest at a charge of −1, by 0.04 eV in PBEsol. Its other charges were started only there, and on another site its levels may differ.", "The remaining notes are on the crystal's structure and ground state.", "The gap in r²SCAN is typically 20 to 30% too narrow, by our tests."], "caution": "Some of these results are doubtful; see the notes after them.", "values": {"host_band_gap_eV": 3.3, "stable_charges": [0, -1], "further_charges_may_be_stable": true, "transition_levels": [{"charges": "0/-1", "above_valence_band_eV": 0.79, "below_conduction_band_eV": 2.51, "kind": "hole localised at the defect"}], "formation_energy_with_fermi_level_at_valence_band_top_eV": {"+1": 1.56, "0": 1.11, "-1": 1.9}, "formation_energy_with_fermi_level_in_mid_gap_eV": 0.25, "growth_for_these_energies": {"favours_the_defect": "most", "chemical_potentials_from_elements_at_0_K_eV": {"Mg": -2.91, "Al": -2.57}, "in_equilibrium_with": ["solid ZnSe from the Materials Project", "solid MgSe from the Materials Project", "solid MgSe₂ from the Materials Project"]}, "unpaired_electrons": {"0": 1, "-1": 0}, "capture_of_a_carrier": {"charge_before": 0, "captures": "electron", "zero_phonon_line_eV": 2.51, "relaxation_energy_eV": 0.57, "mean_phonon_energy_meV": 26, "huang_rhys_factor": 22.1, "classical_barrier_to_nonradiative_capture_eV": 1.64, "emission_peak_if_radiative_eV": 1.94, "emission_width_at_300_K_eV": 0.42}}, "structure": {"cell": {"a": 5.571, "c": 10.909}, "sites": [["Zn", "2a", 0, 0, 0], ["Al", "2b", 0, 0, 0.5], ["Al", "2c", 0, 0.5, 0.25], ["Se", "8g", 0.2385, 0.2511, 0.6313]], "relaxed_in": "r²SCAN", "starting_structure": "a measured one from the Crystallography Open Database"}, "ground_state": {"method": "r²SCAN", "program": "our DFT code", "energy_above_hull_meV_per_atom": 0, "magnetic_order": "none"}, "notes_on_the_results": {"notes": ["Aligned by the mean electrostatic potential, HSE06's valence-band top lies 0.33 eV below r²SCAN's, and its conduction-band bottom 0.10 eV above r²SCAN's, whose gap is 2.87 eV with the supercell's settings. Unless it is said below, a deep level stays put while those edges move, so its depth changes by that edge's shift.", "At the level (0/−1) the hole is localised on a pair of Se that were 4.07 Å apart. Its energy is taken from the orbital that it empties, in the distorted cell with that orbital filled, since r²SCAN would spread it out, and moves with the valence-band top from r²SCAN to HSE06. It isn't known whether the defect can turn positive, since no starting structure put a second hole into the first one's distortion.", "At a charge of −1, it has 4 Se at 2.53 Å, where Al had 4 Se at 2.40 Å. At a charge of 0 the defect has the localised hole. It is shared by two Se, which close from 4.07 to 3.63 Å and hold 56% and 23% of its orbital.", "At a charge of +1 it or the atoms near it can rearrange, but the best such structure that was found misses being stable by 0.45 eV where it comes nearest: it has 4 Se at 2.44 to 2.59 Å, where Al had 4 Se at 2.40 Å, and lies 0.6 Å off the site, and 2 Se atoms have moved 0.7 to 0.8 Å off their sites, and two Se have formed a bond of 2.46 Å.", "At a charge of 0 the defect can capture an electron from the conduction-band bottom, which frees 2.51 eV. The atoms then move, by 4.3 amu^½ Å in mass-weighted distance, and give 0.57 eV to phonons, so the emission peaks at 1.94 eV. Of that relaxation, 0.12 eV is the correction for the cell's size, mostly for the ions' polarisation beyond it. The motion and its forces are only those within the cell. By the forces that set off that motion, the phonons' mean energy is 26 meV, and so the Huang–Rhys factor is 22. That makes the band 0.29 eV wide at half its height in the cold, and 0.42 eV at 300 K. The two states' parabolas cross 1.6 eV up, which is the classical barrier to capture without light. Any error in HSE06's gap passes into these energies. Stiff modes rule the phonons' mean energy, so the Huang–Rhys factor is a lower bound. In our tests in GaN, this method's emission peaks were 0.15 to 0.9 eV too low.", "By this method a hole also traps itself in the perfect crystal, by 0.16 eV, so no more than the rest of its depth binds it to the defect.", "With the Fermi level less than 1.40 eV below the conduction-band bottom its energy is below zero, so it would form until it had pushed the Fermi level back.", "Only the nearest neighbours are listed, so longer bonds may be left out. HSE06 often makes so wide a gap too narrow, by a few tenths of an eV or, in the widest, by over 2 eV, so levels may lie further from one edge or both than is given, and one just inside the true gap may be missed. The edges' error also passes into the formation energies of charged states, and of those with a shallow or localised carrier.", "The remaining notes are on the crystal's structure and ground state.", "Only estimates put some other structures of this formula higher, so one may still be lower. They rest partly on a stored DFT result in our DFT code's r²SCAN+rVV10, shifted by a fit to the scale of our DFT code's r²SCAN, and partly on a structure that a learned potential relaxed, and DFT didn't."]}, "run_times": {"this_property": ["Our DFT code, r²SCAN single point (7 atoms, 4×4×4 k-mesh): 7 s on 4 vCPUs (Intel Xeon 6975P-C).", "Our DFT code, HSE06 single point with band energies (7 atoms, 4×4×4 k-mesh, bands at 2 k-points): 39 s on 16 vCPUs (Intel Xeon).", "Our DFT code, r²SCAN single point with band energies (7 atoms, 128 k-points, bands at 4 k-points): 8 s on 4 vCPUs (Intel Xeon 6975P-C).", "Our DFT code, r²SCAN DFPT Γ-point phonons, permittivity and Born charges with their ground state (7 atoms, 5×5×5 k-mesh, further k-points of its own for the field's response): 28 s on 16 vCPUs (AMD EPYC).", "pydefect, finite-size charge corrections, 14 runs: 2 to 4 s each on 4 vCPUs (AMD EPYC), summing to 37 s.", "Its runs, timed or not, include those on the perfect crystal, and any on an element, but not those behind its hull of competing phases."]}}